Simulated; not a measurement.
{"formula": "Y2IrPt3Ga4", "space_group": "P-4m2", "property": "relaxed structure and formation energy", "method": {"name": "r²SCAN", "program": "our DFT code", "known_error": "On alloys and other crystals with few anions or none in our tests, it missed measured formation enthalpies by 0.05 eV per atom and volumes by 1.5% on average. Its competing phases and elements may have used any of our builds. Put on one zero, their energies agreed within 0.13 meV per atom in nine of ten, but about one magnetic run in fifty ended in another state."}, "notes": ["A learned potential took the relaxation's first steps, and DFT finished it. No distortion of lower symmetry was looked for, except any that an order of spins or orbitals brings, so the crystal may be unstable against one.", "The values with spin–orbit coupling rest on a further run, with no atom moved. All the others leave it out. In our tests on six compounds, our DFT code and VASP differed by 0.01 eV per atom on average in the coupling's effect on the formation energy.", "The hull is built from a list of measured and predicted phases of these elements, in the same method. Most of those were relaxed by a learned potential and then loosely by DFT, which in a few left the potential's cell as it was.", "In our tests the cohesive energies of 22 transition metals missed by 0.4 eV per atom on average, and a compound carries its elements' errors in proportion.", "The states at the Fermi level are averaged over about 0.1 eV.", "A label such as Pt1 counts that element's sites, in the structure's order.", "The formation energy is relative to hcp Y (ferromagnetic in r²SCAN, unlike the real metal; the moments lower that metal by about 40 meV per Y atom), fcc Ir, fcc Pt and α-Ga.", "Our list of phases has no other structure of this formula, so none was compared."], "values": {"formation_energy_eV_per_atom": -1.003, "energy_above_hull_meV_per_atom": 5, "cohesive_energy_eV_per_atom": 5.38, "band_gap_eV": 0.0, "states_at_fermi_level_per_eV_per_atom": 0.57, "unenhanced_sommerfeld_coefficient_mJ_per_K2_per_mol_of_atoms": 1.33, "density_g_per_cm3": 11.27, "volume_Å3_per_atom": 18.18, "magnetic_order": "none", "formation_energy_with_spin_orbit_eV_per_atom": -0.99, "band_gap_with_spin_orbit_eV": 0.0, "states_at_fermi_level_with_spin_orbit_per_eV_per_atom": 0.52, "dimensions_of_bonding": 3, "is_polar": false, "nearest_neighbours_Å": {"Pt–Ga": 2.44, "Ir–Ga": 2.49, "Y–Ga": 3.17}, "neighbours": {"Y": "8 Ga (4 at 3.17 and 4 at 3.41 Å), 6 Pt (4 at 3.20 and 2 at 3.29 Å) and 2 Ir at 3.29 Å", "Ir": "4 Ga at 2.49 Å, 4 Pt at 2.94 Å and 4 Y at 3.29 Å [distorted cuboctahedron]", "Pt1": "4 Ga at 2.49 Å, 4 Ir at 2.94 Å and 4 Y at 3.29 Å [distorted cuboctahedron]", "Pt2": "5 Ga (1 at 2.44 and 4 at 2.53 Å) and 4 Y at 3.20 Å", "Ga1 and Ga2": "4 Pt at 2.53 Å, 4 Ga at 2.94 Å and 4 Y at 3.41 Å [distorted cuboctahedron]", "Ga3": "3 Pt (1 at 2.44 and 2 at 2.49 Å), 2 Ir at 2.49 Å and 4 Y at 3.17 Å"}, "lowest_mixture_of_other_formulas": [{"formula": "Y4Pt7Ga6", "space_group": "Im-3m", "share_of_atoms": 0.618, "formation_energy_eV_per_atom": -1.127, "structure_is_from": "our own calculations"}, {"formula": "YIrPtGa2", "space_group": "P4/nmm", "share_of_atoms": 0.227, "formation_energy_eV_per_atom": -0.954, "structure_is_from": "our own calculations"}, {"formula": "Ir3Ga5", "space_group": "P-4n2", "share_of_atoms": 0.109, "formation_energy_eV_per_atom": -0.517, "structure_is_from": "the Materials Project"}, {"formula": "Y2Ir3Ga5", "space_group": "Ibam", "share_of_atoms": 0.045, "formation_energy_eV_per_atom": -0.843, "structure_is_from": "Alexandria"}], "energy_above_that_mixture_meV_per_atom": 5}, "structure": {"cell": {"a": 4.159, "c": 10.511}, "sites": [["Y", "2g", 0, 0.5, 0.2424], ["Ir", "1a", 0, 0, 0], ["Pt", "1b", 0.5, 0.5, 0], ["Pt", "2g", 0, 0.5, 0.6372], ["Ga", "1c", 0.5, 0.5, 0.5], ["Ga", "1d", 0, 0, 0.5], ["Ga", "2g", 0, 0.5, 0.8697]], "relaxed_in": "r²SCAN", "before_relaxation": {"source": "a calculated one from the Alexandria database", "space_group": "P-4m2", "cell": {"a": 4.164, "c": 10.735}, "sites": [["Y", "2g", 0, 0.5, 0.2405], ["Ir", "1a", 0, 0, 0], ["Pt", "1b", 0.5, 0.5, 0], ["Pt", "2g", 0, 0.5, 0.6385], ["Ga", "1c", 0.5, 0.5, 0.5], ["Ga", "1d", 0, 0, 0.5], ["Ga", "2g", 0, 0.5, 0.8689]]}}, "notes_on_the_results": {"notes": ["No lower state came from starting with parallel or opposed spins."]}, "run_times": {"relaxation_and_ground_state": ["The learned potential PET-MAD, first guess at the structure, which DFT may not use (10 atoms): 15 s on 4 vCPUs (Intel Xeon).", "Our DFT code, r²SCAN single point, 8 runs (10 atoms): from 10 s (216 k-points, light settings) to 34 s (486 k-points) on 4 vCPUs (AMD EPYC), summing to 2.7 min.", "Our DFT code, r²SCAN single point, 4 runs (20 atoms, spin-polarised, light settings): from 17 s (98 k-points) to 31 s (108 k-points) on 16 vCPUs (AMD EPYC), summing to 95 s.", "Our DFT code, r²SCAN relaxation (10 atoms, 200 k-points, 6 steps): 44 s on 4 vCPUs (AMD EPYC).", "Our DFT code, r²SCAN relaxation (10 atoms, 486 k-points, 5 steps): 16 s on 16 vCPUs (AMD EPYC).", "Our DFT code, r²SCAN single point with band energies (10 atoms, 256 k-points, bands at 126 k-points): 12 s on 16 vCPUs (AMD EPYC).", "Our DFT code, r²SCAN single point with density of states (10 atoms, 147 k-points, 1,176-point k-mesh for the density of states): 32 s on 4 vCPUs (AMD EPYC).", "Our DFT code, r²SCAN+SOC single point with density of states (10 atoms, 147 k-points, 1,176-point k-mesh for the density of states): 36 s on 16 vCPUs (AMD EPYC).", "Together these used 59 vCPU-minutes."]}}